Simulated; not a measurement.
{"formula": "AgCu2SnTe4", "space_group": "I-42m", "property": "Mössbauer parameters", "of": {"nucleus": "119Sn"}, "method": {"name": "r²SCAN+rVV10", "program": "dft", "known_error": "In our tests its isomer shifts missed 27 measured ones by 0.12 mm/s on average, and its splittings were typically a quarter off, and too large for tin(II)."}, "notes": ["The parameters are for atoms at rest. Velocities are for the γ ray of 23.87 keV. The splitting has the sign of eQVzz, for the excited level's tabulated quadrupole moment Q of −132 mb (Stone, IAEA, INDC(NDS)-0833, 2021).", "The isomer shift is against CaSnO₃ or SnO₂, from the density at the nucleus by a straight line that is fitted to the measured shifts of 27 sites. How well it ranks similar crystals hasn't been tested.", "Spin–orbit coupling is left out, which can move the gradients at and beside Sn and Te. In our tests it moved some heavy elements' by next to nothing, and Bi's in Bi₂Se₃ by over half."], "values": {"sites": {"Sn": {"isomer_shift_mm_per_s": 2.08, "quadrupole_splitting_mm_per_s": 0.13, "Vzz_1e21_V_per_m2": -1.59, "asymmetry": 0, "Vzz_axis": "along c"}}}, "structure": {"cell": {"a": 6.115, "c": 12.292}, "sites": [["Ag", "2a", 0, 0, 0], ["Cu", "4d", 0, 0.5, 0.25], ["Sn", "2b", 0, 0, 0.5], ["Te", "8i", 0.2456, 0.2456, 0.1399]], "relaxed_in": "r²SCAN+rVV10", "starting_structure": "a calculated one from the Alexandria database"}, "ground_state": {"method": "r²SCAN+rVV10", "program": "dft", "energy_above_hull_meV_per_atom": 11, "magnetic_order": "none"}, "notes_on_the_results": {"notes": ["By Löwdin's projections, Sn's valence shell holds 1.44 s and 2.25 p electrons, of which the p orbital along the axis of Vzz holds 0.76 electrons, and the two across it 0.75 each on average. These counts move charge from anions to cations, so they compare only between sites with like neighbours, and to about 0.03 electron. In our tests an imbalance of under 0.2 electron followed the gradient poorly. In a few test crystals an s electron was worth about +3.6 mm/s of shift, and a p electron −0.4."]}, "run_times": {"this_property": ["r²SCAN+rVV10 single point with electric field gradients, 2 runs (8 atoms): 16 s (864 k-points) and 26 s (2,025 k-points) on 16 vCPUs (AMD EPYC).", "r²SCAN+rVV10 single point (8 atoms, 392 k-points): 49 s on 4 vCPUs (AMD EPYC).", "Together these used 14 vCPU-minutes."]}}